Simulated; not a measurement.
{"material": "amorphous La₀.₉B₀.₁O₁.₅ on 4H-SiC", "family": "amorphous insulators on GaN and silicon carbide", "design": {"channel": "4H-SiC", "host": "La", "guest": "B", "share": 0.1, "nitrogen": 0}, "what": "one periodic stack of amorphous La₀.₉B₀.₁O₁.₅ and 4H-SiC(0001), with two interfaces", "formula": "La31B3C120H24O63Si120", "method": "Quenched from the melt with the learned potential PET-MAD, and partly relaxed in r²SCAN with the channel's inner planes held. The barriers use this stack's line-up, HSE06 edges for the channel, and dielectric-dependent PBE0 edges for the vibrating glass. The channel is two mirrored halves, whose backs are capped with hydrogen and face each other across a gap.", "check_against_measurements": {"summary": "Barriers for holes were compared with 18 photoemission values from three groups, mostly of simple oxides on GaN. A change of insulator within one group's values was 0.63 eV off, against 1.03 eV for predicting no change, but among the metal oxides alone it was hardly better than predicting no change. Barriers for electrons failed the same check (1.6 eV off, no better than no change), and oxynitrides, the interface's own dipole and the other properties are unchecked.", "properties": {"barrier for holes": {"bar": "missed, with an error in a change of 0.63 eV, where 0.5 was allowed and predicting no change gives 1.03", "least_change_taken_as_resolved": "0.65 eV"}}, "failed": {"barrier for electrons": "an error in a change of 1.63 eV, against a bar of 0.50 and 1.60 for predicting no change"}}, "known_limit": "Against 12 measured cases on GaN and SiC, ten of this method's conduction edges were within about 0.8 eV, as often high as low. MgO's was about 3 eV too low, and that of an oxide of Al and Ti 1.5 eV too high. So a change in the barrier for electrons between insulators was no better than predicting none.", "caveats": ["By our own rule, a cell is partly crystallised if its cations' strongest Bragg peak is over half a perfect crystal's. Glassy ones have 0.15 to 0.4 of it, and some lie between.", "The hybrid's gaps of these glasses can miss those of real films by about 2 eV either way. Silica's is 9.9 eV against a measured 8.9 (Afanas'ev and Stesmans, 2000), and MgO's barriers on GaN are 2.3 eV for holes and 0.1 for electrons, against a measured 1.2 and 2.8 (Supardan and colleagues, 2019)."], "quench_ps": 13.8, "partly_crystallised": false, "strongest_bragg_peak_of_the_cations": 0.381, "barriers_ev": {"electrons": 0.527, "holes": 1.475}, "r2scan_gap_at_one_k_point_ev": 1.074, "largest_force_left_ev_angstrom": 0.105, "structure_from_learned_potential": {"lattice_angstrom": [[9.228, 5.328, 0.0], [-9.228, 5.328, 0.0], [0.0, 0.0, 46.198]], "sites_fractional": [["Si", 0.9962, 0.5, 0.5921], ["Si", 0.1603, 0.8289, 0.5938], ["Si", 0.9961, 0.9953, 0.5951], ["Si", 0.1674, 0.3382, 0.595], ["Si", 0.3304, 0.6713, 0.5937], ["Si", 0.3376, 0.1626, 0.5939], ["Si", 0.4992, 0.4972, 0.5938], ["Si", 0.6625, 0.8285, 0.5948], ["Si", 0.5047, 0.0007, 0.5932], ["Si", 0.6674, 0.3312, 0.5875], ["Si", 0.8266, 0.6612, 0.5931], ["Si", 0.8374, 0.1682, 0.5935], ["C", 0.1635, 0.6661, 0.5792], ["C", 0.3329, 0.9956, 0.5801], ["C", 0.1674, 0.1665, 0.582], ["C", 0.3337, 0.5023, 0.5807], ["C", 0.4999, 0.833, 0.5796], ["C", 0.498, 0.3312, 0.5789], ["C", 0.6629, 0.6639, 0.5796], ["C", 0.8314, 0.9973, 0.5806], ["C", 0.6694, 0.1648, 0.5786], ["C", 0.8319, 0.5002, 0.5777], ["C", 0.9954, 0.8302, 0.58], ["C", 0.0016, 0.3345, 0.5795], ["Si", 0.1664, 0.6668, 0.5387], ["Si", 0.3329, 0.9988, 0.5391], ["Si", 0.1665, 0.1666, 0.5399], ["Si", 0.3333, 0.5005, 0.5394], ["Si", 0.5, 0.8331, 0.5389], ["Si", 0.4995, 0.3331, 0.5382], ["Si", 0.6658, 0.6665, 0.5389], ["Si", 0.8329, 0.9992, 0.5394], ["Si", 0.6672, 0.1662, 0.538], ["Si", 0.8332, 0.5003, 0.5376], ["Si", 0.9991, 0.833, 0.5391], ["Si", 0.0008, 0.3334, 0.5388], ["C", 0.1667, 0.5, 0.5252], ["C", 0.3333, 0.8333, 0.5252], ["C", 0.1667, 1.0, 0.5252], ["C", 0.3333, 0.3333, 0.5252], ["C", 0.5, 0.6667, 0.5252], ["C", 0.5, 0.1667, 0.5252], ["C", 0.6667, 0.5, 0.5252], ["C", 0.8333, 0.8333, 0.5252], ["C", 0.6667, 1.0, 0.5252], ["C", 0.8333, 0.3333, 0.5252], ["C", 0.0, 0.6667, 0.5252], ["C", 0.0, 0.1667, 0.5252], ["Si", 0.1667, 0.5, 0.4842], ["Si", 0.3333, 0.8333, 0.4842], ["Si", 0.1667, 1.0, 0.4842], ["Si", 0.3333, 0.3333, 0.4842], ["Si", 0.5, 0.6667, 0.4842], ["Si", 0.5, 0.1667, 0.4842], ["Si", 0.6667, 0.5, 0.4842], ["Si", 0.8333, 0.8333, 0.4842], ["Si", 0.6667, 1.0, 0.4842], ["Si", 0.8333, 0.3333, 0.4842], ["Si", 0.0, 0.6667, 0.4842], ["Si", 0.0, 0.1667, 0.4842], ["C", 0.1667, 0.6667, 0.4705], ["C", 0.3333, 0.0, 0.4705], ["C", 0.1667, 0.1667, 0.4705], ["C", 0.3333, 0.5, 0.4705], ["C", 0.5, 0.8333, 0.4705], ["C", 0.5, 0.3333, 0.4705], ["C", 0.6667, 0.6667, 0.4705], ["C", 0.8333, 0.0, 0.4705], ["C", 0.6667, 0.1667, 0.4705], ["C", 0.8333, 0.5, 0.4705], ["C", 0.0, 0.8333, 0.4705], ["C", 0.0, 0.3333, 0.4705], ["Si", 0.1667, 0.6667, 0.4297], ["Si", 0.3333, 0.0, 0.4297], ["Si", 0.1667, 0.1667, 0.4297], ["Si", 0.3333, 0.5, 0.4297], ["Si", 0.5, 0.8333, 0.4297], ["Si", 0.5, 0.3333, 0.4297], ["Si", 0.6667, 0.6667, 0.4297], ["Si", 0.8333, 0.0, 0.4297], ["Si", 0.6667, 0.1667, 0.4297], ["Si", 0.8333, 0.5, 0.4297], ["Si", 0.0, 0.8333, 0.4297], ["Si", 0.0, 0.3333, 0.4297], ["C", 1.0, 0.5, 0.4162], ["C", 0.1667, 0.8333, 0.4162], ["C", 0.0, 0.0, 0.4162], ["C", 0.1667, 0.3333, 0.4162], ["C", 0.3333, 0.6667, 0.4162], ["C", 0.3333, 0.1667, 0.4162], ["C", 0.5, 0.5, 0.4162], ["C", 0.6667, 0.8333, 0.4162], ["C", 0.5, 1.0, 0.4162], ["C", 0.6667, 0.3333, 0.4162], ["C", 0.8333, 0.6667, 0.4162], ["C", 0.8333, 0.1667, 0.4162], ["Si", 1.0, 0.5, 0.3752], ["Si", 0.1667, 0.8333, 0.3752], ["Si", 0.0, 0.0, 0.3752], ["Si", 0.1667, 0.3333, 0.3752], ["Si", 0.3333, 0.6667, 0.3752], ["Si", 0.3333, 0.1667, 0.3752], ["Si", 0.5, 0.5, 0.3752], ["Si", 0.6667, 0.8333, 0.3752], ["Si", 0.5, 1.0, 0.3752], ["Si", 0.6667, 0.3333, 0.3752], ["Si", 0.8333, 0.6667, 0.3752], ["Si", 0.8333, 0.1667, 0.3752], ["C", 0.1667, 0.6667, 0.3615], ["C", 0.3333, 0.0, 0.3615], ["C", 0.1667, 0.1667, 0.3615], ["C", 0.3333, 0.5, 0.3615], ["C", 0.5, 0.8333, 0.3615], ["C", 0.5, 0.3333, 0.3615], ["C", 0.6667, 0.6667, 0.3615], ["C", 0.8333, 0.0, 0.3615], ["C", 0.6667, 0.1667, 0.3615], ["C", 0.8333, 0.5, 0.3615], ["C", 0.0, 0.8333, 0.3615], ["C", 0.0, 0.3333, 0.3615], ["H", 0.1667, 0.6667, 0.3384], ["H", 0.3333, 0.0, 0.3384], ["H", 0.1667, 0.1667, 0.3384], ["H", 0.3333, 0.5, 0.3384], ["H", 0.5, 0.8333, 0.3384], ["H", 0.5, 0.3333, 0.3384], ["H", 0.6667, 0.6667, 0.3384], ["H", 0.8333, 0.0, 0.3384], ["H", 0.6667, 0.1667, 0.3384], ["H", 0.8333, 0.5, 0.3384], ["H", 0.0, 0.8333, 0.3384], ["H", 0.0, 0.3333, 0.3384], ["Si", 0.0093, 0.5053, 0.9995], ["Si", 0.1703, 0.837, 0.9991], ["Si", 0.0009, 0.0057, 0.9993], ["Si", 0.1684, 0.3376, 0.0075], ["Si", 0.3372, 0.668, 0.9989], ["Si", 0.3336, 0.1689, 0.9994], ["Si", 0.5008, 0.4983, 0.999], ["Si", 0.669, 0.8353, 0.9982], ["Si", 0.5035, 0.0046, 0.9976], ["Si", 0.6718, 0.338, 0.999], ["Si", 0.837, 0.6693, 0.9962], ["Si", 0.8385, 0.1736, 0.9998], ["C", 0.1726, 0.6715, 0.0134], ["C", 0.3366, 0.0036, 0.0127], ["C", 0.1682, 0.1679, 0.0146], ["C", 0.3386, 0.5046, 0.0144], ["C", 0.5027, 0.8366, 0.0123], ["C", 0.5019, 0.3337, 0.0132], ["C", 0.6692, 0.6673, 0.0118], ["C", 0.8341, 0.003, 0.013], ["C", 0.669, 0.1696, 0.0127], ["C", 0.8393, 0.505, 0.0122], ["C", 0.0013, 0.8366, 0.012], ["C", 0.001, 0.3374, 0.0153], ["Si", 0.1678, 0.6679, 0.0542], ["Si", 0.3343, 0.0006, 0.0539], ["Si", 0.1668, 0.1662, 0.0553], ["Si", 0.3347, 0.5013, 0.0552], ["Si", 0.5005, 0.8343, 0.0537], ["Si", 0.5006, 0.3333, 0.0541], ["Si", 0.6676, 0.6668, 0.0535], ["Si", 0.8329, 0.9999, 0.0541], ["Si", 0.6665, 0.1668, 0.0539], ["Si", 0.8344, 0.5015, 0.0536], ["Si", 0.9995, 0.8332, 0.0536], ["Si", 0.9996, 0.334, 0.0556], ["C", 0.1667, 0.5, 0.068], ["C", 0.3333, 0.8333, 0.068], ["C", 0.1667, 1.0, 0.068], ["C", 0.3333, 0.3333, 0.068], ["C", 0.5, 0.6667, 0.068], ["C", 0.5, 0.1667, 0.068], ["C", 0.6667, 0.5, 0.068], ["C", 0.8333, 0.8333, 0.068], ["C", 0.6667, 1.0, 0.068], ["C", 0.8333, 0.3333, 0.068], ["C", 0.0, 0.6667, 0.068], ["C", 0.0, 0.1667, 0.068], ["Si", 0.1667, 0.5, 0.109], ["Si", 0.3333, 0.8333, 0.109], ["Si", 0.1667, 1.0, 0.109], ["Si", 0.3333, 0.3333, 0.109], ["Si", 0.5, 0.6667, 0.109], ["Si", 0.5, 0.1667, 0.109], ["Si", 0.6667, 0.5, 0.109], ["Si", 0.8333, 0.8333, 0.109], ["Si", 0.6667, 1.0, 0.109], ["Si", 0.8333, 0.3333, 0.109], ["Si", 0.0, 0.6667, 0.109], ["Si", 0.0, 0.1667, 0.109], ["C", 0.1667, 0.6667, 0.1227], ["C", 0.3333, 0.0, 0.1227], ["C", 0.1667, 0.1667, 0.1227], ["C", 0.3333, 0.5, 0.1227], ["C", 0.5, 0.8333, 0.1227], ["C", 0.5, 0.3333, 0.1227], ["C", 0.6667, 0.6667, 0.1227], ["C", 0.8333, 0.0, 0.1227], ["C", 0.6667, 0.1667, 0.1227], ["C", 0.8333, 0.5, 0.1227], ["C", 0.0, 0.8333, 0.1227], ["C", 0.0, 0.3333, 0.1227], ["Si", 0.1667, 0.6667, 0.1635], ["Si", 0.3333, 0.0, 0.1635], ["Si", 0.1667, 0.1667, 0.1635], ["Si", 0.3333, 0.5, 0.1635], ["Si", 0.5, 0.8333, 0.1635], ["Si", 0.5, 0.3333, 0.1635], ["Si", 0.6667, 0.6667, 0.1635], ["Si", 0.8333, 0.0, 0.1635], ["Si", 0.6667, 0.1667, 0.1635], ["Si", 0.8333, 0.5, 0.1635], ["Si", 0.0, 0.8333, 0.1635], ["Si", 0.0, 0.3333, 0.1635], ["C", 1.0, 0.5, 0.177], ["C", 0.1667, 0.8333, 0.177], ["C", 0.0, 0.0, 0.177], ["C", 0.1667, 0.3333, 0.177], ["C", 0.3333, 0.6667, 0.177], ["C", 0.3333, 0.1667, 0.177], ["C", 0.5, 0.5, 0.177], ["C", 0.6667, 0.8333, 0.177], ["C", 0.5, 1.0, 0.177], ["C", 0.6667, 0.3333, 0.177], ["C", 0.8333, 0.6667, 0.177], ["C", 0.8333, 0.1667, 0.177], ["Si", 1.0, 0.5, 0.218], ["Si", 0.1667, 0.8333, 0.218], ["Si", 0.0, 0.0, 0.218], ["Si", 0.1667, 0.3333, 0.218], ["Si", 0.3333, 0.6667, 0.218], ["Si", 0.3333, 0.1667, 0.218], ["Si", 0.5, 0.5, 0.218], ["Si", 0.6667, 0.8333, 0.218], ["Si", 0.5, 1.0, 0.218], ["Si", 0.6667, 0.3333, 0.218], ["Si", 0.8333, 0.6667, 0.218], ["Si", 0.8333, 0.1667, 0.218], ["C", 0.1667, 0.6667, 0.2317], ["C", 0.3333, 0.0, 0.2317], ["C", 0.1667, 0.1667, 0.2317], ["C", 0.3333, 0.5, 0.2317], ["C", 0.5, 0.8333, 0.2317], ["C", 0.5, 0.3333, 0.2317], ["C", 0.6667, 0.6667, 0.2317], ["C", 0.8333, 0.0, 0.2317], ["C", 0.6667, 0.1667, 0.2317], ["C", 0.8333, 0.5, 0.2317], ["C", 0.0, 0.8333, 0.2317], ["C", 0.0, 0.3333, 0.2317], ["H", 0.1667, 0.6667, 0.2548], ["H", 0.3333, 0.0, 0.2548], ["H", 0.1667, 0.1667, 0.2548], ["H", 0.3333, 0.5, 0.2548], ["H", 0.5, 0.8333, 0.2548], ["H", 0.5, 0.3333, 0.2548], ["H", 0.6667, 0.6667, 0.2548], ["H", 0.8333, 0.0, 0.2548], ["H", 0.6667, 0.1667, 0.2548], ["H", 0.8333, 0.5, 0.2548], ["H", 0.0, 0.8333, 0.2548], ["H", 0.0, 0.3333, 0.2548], ["La", 0.7196, 0.3665, 0.7257], ["O", 0.859, 0.1963, 0.9652], ["O", 0.476, 0.8174, 0.6836], ["O", 0.651, 0.8169, 0.6299], ["O", 0.7845, 0.1073, 0.8487], ["O", 0.4411, 0.1812, 0.8624], ["O", 0.854, 0.9047, 0.6944], ["La", 0.4256, 0.4124, 0.8631], ["O", 0.0114, 0.0303, 0.9643], ["O", 0.9753, 0.1585, 0.6891], ["La", 0.3353, 0.8121, 0.9316], ["La", 0.4995, 0.2351, 0.9285], ["La", 0.4947, 0.2631, 0.8018], ["O", 0.8235, 0.8534, 0.8309], ["O", 0.4428, 0.455, 0.8069], ["O", 0.0635, 0.1914, 0.804], ["O", 0.1757, 0.8397, 0.9638], ["La", 0.6036, 0.8499, 0.8548], ["O", 0.025, 0.0648, 0.7317], ["La", 0.717, 0.0048, 0.6648], ["O", 0.3025, 0.4737, 0.7545], ["La", 0.9814, 0.3839, 0.6647], ["O", 0.5858, 0.641, 0.8698], ["O", 0.3667, 0.3633, 0.9106], ["O", 0.3558, 0.9273, 0.7361], ["B", 0.9498, 0.0354, 0.7062], ["La", 0.5607, 0.5759, 0.7623], ["O", 0.496, 0.2962, 0.7528], ["La", 0.3429, 0.9153, 0.6605], ["O", 0.4823, 0.483, 0.9642], ["La", 0.2785, 0.0844, 0.7351], ["La", 0.0976, 0.3247, 0.732], ["O", 0.5932, 0.1109, 0.8031], ["O", 0.3255, 0.6878, 0.6286], ["O", 0.3158, 0.1724, 0.9641], ["O", 0.5026, 0.008, 0.9618], ["O", 0.1784, 0.6489, 0.7747], ["La", 0.7146, 0.2794, 0.8623], ["O", 0.9935, 0.9867, 0.6305], ["La", 0.067, 0.9797, 0.8172], ["O", 0.8834, 0.3183, 0.753], ["O", 0.5339, 0.8373, 0.9035], ["La", 0.6136, 0.6447, 0.9272], ["O", 0.011, 0.1653, 0.9118], ["B", 0.4372, 0.3748, 0.7023], ["La", 0.8174, 0.6725, 0.8618], ["O", 0.7317, 0.2327, 0.6795], ["O", 0.8454, 0.5303, 0.6835], ["O", 0.8306, 0.8187, 0.9032], ["La", 0.8347, 0.1653, 0.796], ["O", 0.1772, 0.9689, 0.6842], ["O", 0.5116, 0.7711, 0.7666], ["O", 0.2871, 0.3, 0.7039], ["O", 0.687, 0.1985, 0.9096], ["La", 0.3397, 0.708, 0.7303], ["O", 0.2292, 0.4489, 0.8548], ["O", 0.4995, 0.4813, 0.6291], ["O", 0.6756, 0.3453, 0.9638], ["O", 0.0375, 0.7338, 0.8312], ["O", 0.3401, 0.6557, 0.9637], ["O", 0.1905, 0.1031, 0.8602], ["O", 0.975, 0.5003, 0.6265], ["La", 0.1891, 0.1683, 0.6586], ["O", 0.5268, 0.015, 0.6281], ["O", 0.0307, 0.5013, 0.965], ["O", 0.2721, 0.0387, 0.7874], ["O", 0.0838, 0.6993, 0.9044], ["La", 0.0372, 0.8873, 0.9289], ["O", 0.1493, 0.8248, 0.6291], ["La", 0.6575, 0.3859, 0.6517], ["La", 0.7571, 0.0359, 0.929], ["O", 0.8084, 0.6377, 0.6278], ["O", 0.2854, 0.0237, 0.9001], ["La", 0.0244, 0.2303, 0.8653], ["La", 0.9438, 0.7727, 0.6665], ["La", 0.2346, 0.4816, 0.8033], ["O", 0.7151, 0.4533, 0.8289], ["O", 0.1699, 0.3513, 0.6307], ["La", 0.1416, 0.6258, 0.8622], ["O", 0.9543, 0.4077, 0.8804], ["O", 0.6717, 0.8367, 0.9628], ["O", 0.4943, 0.2915, 0.6916], ["O", 0.1878, 0.5147, 0.6949], ["B", 0.3029, 0.0962, 0.8746], ["La", 0.4166, 0.5976, 0.662], ["La", 0.9348, 0.5612, 0.7922], ["O", 0.8408, 0.6722, 0.9603], ["La", 0.1874, 0.2937, 0.9445], ["O", 0.6885, 0.4688, 0.8984], ["La", 0.8784, 0.4612, 0.9285], ["La", 0.3803, 0.8816, 0.7915], ["O", 0.5201, 0.5216, 0.7059], ["O", 0.7737, 0.5554, 0.7577], ["O", 0.3597, 0.1619, 0.6289], ["O", 0.9739, 0.3955, 0.8165], ["O", 0.8449, 0.1776, 0.6284], ["O", 0.3673, 0.7511, 0.833]]}, "structure_after_r2scan": {"lattice_angstrom": [[9.228, 5.328, 0.0], [-9.228, 5.328, 0.0], [0.0, 0.0, 46.198]], "sites_fractional": [["Si", 0.9955, 0.4976, 0.5924], ["Si", 0.1578, 0.8266, 0.5939], ["Si", 0.9943, 0.9937, 0.5955], ["Si", 0.1663, 0.3364, 0.5955], ["Si", 0.3283, 0.6698, 0.5938], ["Si", 0.3349, 0.1599, 0.5943], ["Si", 0.4984, 0.4982, 0.594], ["Si", 0.6602, 0.8268, 0.5948], ["Si", 0.501, 0.9982, 0.5935], ["Si", 0.6658, 0.3305, 0.5822], ["Si", 0.8245, 0.6607, 0.5929], ["Si", 0.8369, 0.1667, 0.5938], ["C", 0.1614, 0.664, 0.5793], ["C", 0.3307, 0.9942, 0.5803], ["C", 0.1663, 0.1653, 0.5823], ["C", 0.3324, 0.5011, 0.581], ["C", 0.4982, 0.8322, 0.5797], ["C", 0.4971, 0.3301, 0.5793], ["C", 0.6617, 0.6633, 0.5794], ["C", 0.8298, 0.9963, 0.5809], ["C", 0.6676, 0.1641, 0.5791], ["C", 0.831, 0.4988, 0.5777], ["C", 0.9939, 0.829, 0.5801], ["C", 0.0005, 0.3327, 0.5798], ["Si", 0.1662, 0.6663, 0.5389], ["Si", 0.3319, 0.9978, 0.5393], ["Si", 0.1659, 0.1659, 0.5401], ["Si", 0.3332, 0.5009, 0.5396], ["Si", 0.4992, 0.8326, 0.5392], ["Si", 0.4983, 0.3331, 0.5377], ["Si", 0.6656, 0.667, 0.539], ["Si", 0.8331, 0.9989, 0.5397], ["Si", 0.667, 0.1649, 0.5375], ["Si", 0.8341, 0.5011, 0.5371], ["Si", 0.9986, 0.833, 0.5393], ["Si", 0.0012, 0.3332, 0.5391], ["C", 0.1667, 0.5, 0.5252], ["C", 0.3333, 0.8333, 0.5252], ["C", 0.1667, 1.0, 0.5252], ["C", 0.3333, 0.3333, 0.5252], ["C", 0.5, 0.6667, 0.5252], ["C", 0.5, 0.1667, 0.5252], ["C", 0.6667, 0.5, 0.5252], ["C", 0.8333, 0.8333, 0.5252], ["C", 0.6667, 1.0, 0.5252], ["C", 0.8333, 0.3333, 0.5252], ["C", 0.0, 0.6667, 0.5252], ["C", 0.0, 0.1667, 0.5252], ["Si", 0.1667, 0.5, 0.4842], ["Si", 0.3333, 0.8333, 0.4842], ["Si", 0.1667, 1.0, 0.4842], ["Si", 0.3333, 0.3333, 0.4842], ["Si", 0.5, 0.6667, 0.4842], ["Si", 0.5, 0.1667, 0.4842], ["Si", 0.6667, 0.5, 0.4842], ["Si", 0.8333, 0.8333, 0.4842], ["Si", 0.6667, 1.0, 0.4842], ["Si", 0.8333, 0.3333, 0.4842], ["Si", 0.0, 0.6667, 0.4842], ["Si", 0.0, 0.1667, 0.4842], ["C", 0.1667, 0.6667, 0.4705], ["C", 0.3333, 0.0, 0.4705], ["C", 0.1667, 0.1667, 0.4705], ["C", 0.3333, 0.5, 0.4705], ["C", 0.5, 0.8333, 0.4705], ["C", 0.5, 0.3333, 0.4705], ["C", 0.6667, 0.6667, 0.4705], ["C", 0.8333, 0.0, 0.4705], ["C", 0.6667, 0.1667, 0.4705], ["C", 0.8333, 0.5, 0.4705], ["C", 0.0, 0.8333, 0.4705], ["C", 0.0, 0.3333, 0.4705], ["Si", 0.1667, 0.6667, 0.4297], ["Si", 0.3333, 0.0, 0.4297], ["Si", 0.1667, 0.1667, 0.4297], ["Si", 0.3333, 0.5, 0.4297], ["Si", 0.5, 0.8333, 0.4297], ["Si", 0.5, 0.3333, 0.4297], ["Si", 0.6667, 0.6667, 0.4297], ["Si", 0.8333, 0.0, 0.4297], ["Si", 0.6667, 0.1667, 0.4297], ["Si", 0.8333, 0.5, 0.4297], ["Si", 0.0, 0.8333, 0.4297], ["Si", 0.0, 0.3333, 0.4297], ["C", 1.0, 0.5, 0.4162], ["C", 0.1667, 0.8333, 0.4162], ["C", 0.0, 0.0, 0.4162], ["C", 0.1667, 0.3333, 0.4162], ["C", 0.3333, 0.6667, 0.4162], ["C", 0.3333, 0.1667, 0.4162], ["C", 0.5, 0.5, 0.4162], ["C", 0.6667, 0.8333, 0.4162], ["C", 0.5, 1.0, 0.4162], ["C", 0.6667, 0.3333, 0.4162], ["C", 0.8333, 0.6667, 0.4162], ["C", 0.8333, 0.1667, 0.4162], ["Si", 1.0, 0.5, 0.3752], ["Si", 0.1667, 0.8333, 0.3752], ["Si", 0.0, 0.0, 0.3752], ["Si", 0.1667, 0.3333, 0.3752], ["Si", 0.3333, 0.6667, 0.3752], ["Si", 0.3333, 0.1667, 0.3752], ["Si", 0.5, 0.5, 0.3752], ["Si", 0.6667, 0.8333, 0.3752], ["Si", 0.5, 1.0, 0.3752], ["Si", 0.6667, 0.3333, 0.3752], ["Si", 0.8333, 0.6667, 0.3752], ["Si", 0.8333, 0.1667, 0.3752], ["C", 0.1667, 0.6667, 0.3615], ["C", 0.3333, 0.0, 0.3615], ["C", 0.1667, 0.1667, 0.3615], ["C", 0.3333, 0.5, 0.3615], ["C", 0.5, 0.8333, 0.3615], ["C", 0.5, 0.3333, 0.3615], ["C", 0.6667, 0.6667, 0.3615], ["C", 0.8333, 0.0, 0.3615], ["C", 0.6667, 0.1667, 0.3615], ["C", 0.8333, 0.5, 0.3615], ["C", 0.0, 0.8333, 0.3615], ["C", 0.0, 0.3333, 0.3615], ["H", 0.1667, 0.6667, 0.3384], ["H", 0.3333, 0.0, 0.3384], ["H", 0.1667, 0.1667, 0.3384], ["H", 0.3333, 0.5, 0.3384], ["H", 0.5, 0.8333, 0.3384], ["H", 0.5, 0.3333, 0.3384], ["H", 0.6667, 0.6667, 0.3384], ["H", 0.8333, 0.0, 0.3384], ["H", 0.6667, 0.1667, 0.3384], ["H", 0.8333, 0.5, 0.3384], ["H", 0.0, 0.8333, 0.3384], ["H", 0.0, 0.3333, 0.3384], ["Si", 0.0082, 0.5039, 0.9994], ["Si", 0.1675, 0.8361, 0.9994], ["Si", 0.9981, 0.0017, 0.0004], ["Si", 0.1678, 0.3361, 0.0116], ["Si", 0.3355, 0.6683, 0.9985], ["Si", 0.3335, 0.1685, 1.0], ["Si", 0.5015, 0.4963, 0.999], ["Si", 0.6675, 0.8336, 0.9985], ["Si", 0.5012, 0.0019, 0.998], ["Si", 0.6701, 0.3354, 0.9993], ["Si", 0.8356, 0.6674, 0.9967], ["Si", 0.8363, 0.1694, 0.0001], ["C", 0.1709, 0.6703, 0.0133], ["C", 0.3348, 0.0024, 0.0129], ["C", 0.1669, 0.1675, 0.0149], ["C", 0.3369, 0.5026, 0.0138], ["C", 0.5013, 0.8347, 0.0125], ["C", 0.5017, 0.3326, 0.0136], ["C", 0.6678, 0.666, 0.012], ["C", 0.8325, 0.0006, 0.0136], ["C", 0.6681, 0.1675, 0.0129], ["C", 0.8381, 0.5026, 0.0123], ["C", 0.9998, 0.8346, 0.0127], ["C", 0.0006, 0.3355, 0.0151], ["Si", 0.1675, 0.6682, 0.0539], ["Si", 0.3344, 0.0004, 0.0538], ["Si", 0.1665, 0.1654, 0.0559], ["Si", 0.3354, 0.5021, 0.0554], ["Si", 0.5001, 0.8342, 0.0535], ["Si", 0.5011, 0.3331, 0.0541], ["Si", 0.6676, 0.6663, 0.0533], ["Si", 0.8319, 0.999, 0.0541], ["Si", 0.6661, 0.1659, 0.0538], ["Si", 0.8344, 0.5014, 0.0535], ["Si", 0.9988, 0.8324, 0.0537], ["Si", 0.9985, 0.3335, 0.0559], ["C", 0.1667, 0.5, 0.068], ["C", 0.3333, 0.8333, 0.068], ["C", 0.1667, 1.0, 0.068], ["C", 0.3333, 0.3333, 0.068], ["C", 0.5, 0.6667, 0.068], ["C", 0.5, 0.1667, 0.068], ["C", 0.6667, 0.5, 0.068], ["C", 0.8333, 0.8333, 0.068], ["C", 0.6667, 1.0, 0.068], ["C", 0.8333, 0.3333, 0.068], ["C", 0.0, 0.6667, 0.068], ["C", 0.0, 0.1667, 0.068], ["Si", 0.1667, 0.5, 0.109], ["Si", 0.3333, 0.8333, 0.109], ["Si", 0.1667, 1.0, 0.109], ["Si", 0.3333, 0.3333, 0.109], ["Si", 0.5, 0.6667, 0.109], ["Si", 0.5, 0.1667, 0.109], ["Si", 0.6667, 0.5, 0.109], ["Si", 0.8333, 0.8333, 0.109], ["Si", 0.6667, 1.0, 0.109], ["Si", 0.8333, 0.3333, 0.109], ["Si", 0.0, 0.6667, 0.109], ["Si", 0.0, 0.1667, 0.109], ["C", 0.1667, 0.6667, 0.1227], ["C", 0.3333, 0.0, 0.1227], ["C", 0.1667, 0.1667, 0.1227], ["C", 0.3333, 0.5, 0.1227], ["C", 0.5, 0.8333, 0.1227], ["C", 0.5, 0.3333, 0.1227], ["C", 0.6667, 0.6667, 0.1227], ["C", 0.8333, 0.0, 0.1227], ["C", 0.6667, 0.1667, 0.1227], ["C", 0.8333, 0.5, 0.1227], ["C", 0.0, 0.8333, 0.1227], ["C", 0.0, 0.3333, 0.1227], ["Si", 0.1667, 0.6667, 0.1635], ["Si", 0.3333, 0.0, 0.1635], ["Si", 0.1667, 0.1667, 0.1635], ["Si", 0.3333, 0.5, 0.1635], ["Si", 0.5, 0.8333, 0.1635], ["Si", 0.5, 0.3333, 0.1635], ["Si", 0.6667, 0.6667, 0.1635], ["Si", 0.8333, 0.0, 0.1635], ["Si", 0.6667, 0.1667, 0.1635], ["Si", 0.8333, 0.5, 0.1635], ["Si", 0.0, 0.8333, 0.1635], ["Si", 0.0, 0.3333, 0.1635], ["C", 1.0, 0.5, 0.177], ["C", 0.1667, 0.8333, 0.177], ["C", 0.0, 0.0, 0.177], ["C", 0.1667, 0.3333, 0.177], ["C", 0.3333, 0.6667, 0.177], ["C", 0.3333, 0.1667, 0.177], ["C", 0.5, 0.5, 0.177], ["C", 0.6667, 0.8333, 0.177], ["C", 0.5, 1.0, 0.177], ["C", 0.6667, 0.3333, 0.177], ["C", 0.8333, 0.6667, 0.177], ["C", 0.8333, 0.1667, 0.177], ["Si", 1.0, 0.5, 0.218], ["Si", 0.1667, 0.8333, 0.218], ["Si", 0.0, 0.0, 0.218], ["Si", 0.1667, 0.3333, 0.218], ["Si", 0.3333, 0.6667, 0.218], ["Si", 0.3333, 0.1667, 0.218], ["Si", 0.5, 0.5, 0.218], ["Si", 0.6667, 0.8333, 0.218], ["Si", 0.5, 1.0, 0.218], ["Si", 0.6667, 0.3333, 0.218], ["Si", 0.8333, 0.6667, 0.218], ["Si", 0.8333, 0.1667, 0.218], ["C", 0.1667, 0.6667, 0.2317], ["C", 0.3333, 0.0, 0.2317], ["C", 0.1667, 0.1667, 0.2317], ["C", 0.3333, 0.5, 0.2317], ["C", 0.5, 0.8333, 0.2317], ["C", 0.5, 0.3333, 0.2317], ["C", 0.6667, 0.6667, 0.2317], ["C", 0.8333, 0.0, 0.2317], ["C", 0.6667, 0.1667, 0.2317], ["C", 0.8333, 0.5, 0.2317], ["C", 0.0, 0.8333, 0.2317], ["C", 0.0, 0.3333, 0.2317], ["H", 0.1667, 0.6667, 0.2548], ["H", 0.3333, 0.0, 0.2548], ["H", 0.1667, 0.1667, 0.2548], ["H", 0.3333, 0.5, 0.2548], ["H", 0.5, 0.8333, 0.2548], ["H", 0.5, 0.3333, 0.2548], ["H", 0.6667, 0.6667, 0.2548], ["H", 0.8333, 0.0, 0.2548], ["H", 0.6667, 0.1667, 0.2548], ["H", 0.8333, 0.5, 0.2548], ["H", 0.0, 0.8333, 0.2548], ["H", 0.0, 0.3333, 0.2548], ["La", 0.7019, 0.3501, 0.7258], ["O", 0.8606, 0.1906, 0.9656], ["O", 0.4675, 0.8089, 0.6839], ["O", 0.6458, 0.8112, 0.6299], ["O", 0.7691, 0.0951, 0.8528], ["O", 0.4242, 0.174, 0.8646], ["O", 0.8422, 0.8895, 0.6934], ["La", 0.4078, 0.4008, 0.8634], ["O", 0.0116, 0.0267, 0.9657], ["O", 0.9654, 0.1442, 0.6891], ["La", 0.3211, 0.8134, 0.9316], ["La", 0.4879, 0.2422, 0.9289], ["La", 0.4781, 0.2441, 0.802], ["O", 0.8038, 0.8474, 0.8306], ["O", 0.4174, 0.4304, 0.8077], ["O", 0.0444, 0.1804, 0.8056], ["O", 0.1674, 0.8385, 0.9642], ["La", 0.5824, 0.8424, 0.8549], ["O", 0.0042, 0.0438, 0.7321], ["La", 0.71, 0.9952, 0.6646], ["O", 0.2772, 0.4497, 0.7556], ["La", 0.9739, 0.3729, 0.6644], ["O", 0.5634, 0.632, 0.8695], ["O", 0.3376, 0.3569, 0.9116], ["O", 0.3299, 0.8996, 0.7372], ["B", 0.9365, 0.0191, 0.7059], ["La", 0.538, 0.5571, 0.7641], ["O", 0.4781, 0.2671, 0.752], ["La", 0.3366, 0.9061, 0.6606], ["O", 0.4836, 0.4804, 0.9643], ["La", 0.256, 0.0607, 0.7363], ["La", 0.0751, 0.3032, 0.7333], ["O", 0.5704, 0.0861, 0.8076], ["O", 0.3208, 0.6848, 0.6288], ["O", 0.3112, 0.1742, 0.9652], ["O", 0.4984, 0.0017, 0.9623], ["O", 0.1565, 0.6263, 0.776], ["La", 0.6994, 0.269, 0.8634], ["O", 0.9904, 0.9841, 0.6309], ["La", 0.0473, 0.9655, 0.818], ["O", 0.8618, 0.3014, 0.7553], ["O", 0.5211, 0.83, 0.9047], ["La", 0.5906, 0.6445, 0.9266], ["O", 0.9983, 0.1419, 0.9138], ["B", 0.4209, 0.3714, 0.7032], ["La", 0.7934, 0.6612, 0.8614], ["O", 0.7201, 0.2205, 0.6802], ["O", 0.8284, 0.5184, 0.6828], ["O", 0.8121, 0.8042, 0.9032], ["La", 0.8133, 0.1482, 0.7988], ["O", 0.1712, 0.9598, 0.6844], ["O", 0.4891, 0.7478, 0.7683], ["O", 0.2736, 0.2778, 0.7063], ["O", 0.6657, 0.1922, 0.9107], ["La", 0.3249, 0.6859, 0.7308], ["O", 0.2091, 0.4347, 0.8555], ["O", 0.4975, 0.479, 0.6291], ["O", 0.6708, 0.3404, 0.9643], ["O", 0.0123, 0.7197, 0.8308], ["O", 0.3395, 0.6585, 0.9634], ["O", 0.1699, 0.0804, 0.8619], ["O", 0.9681, 0.4957, 0.6267], ["La", 0.1861, 0.1629, 0.6594], ["O", 0.5239, 0.0151, 0.6285], ["O", 0.0277, 0.494, 0.9649], ["O", 0.2529, 0.0218, 0.7884], ["O", 0.0701, 0.6937, 0.9049], ["La", 0.0215, 0.8857, 0.9284], ["O", 0.1451, 0.8215, 0.6291], ["La", 0.6533, 0.3756, 0.6504], ["La", 0.7372, 0.0339, 0.9295], ["O", 0.8027, 0.6302, 0.6273], ["O", 0.2743, 0.0188, 0.9027], ["La", 0.0097, 0.2155, 0.8675], ["La", 0.9386, 0.7645, 0.6657], ["La", 0.2091, 0.4585, 0.8043], ["O", 0.6914, 0.4381, 0.8297], ["O", 0.1678, 0.3479, 0.6313], ["La", 0.1176, 0.6098, 0.8622], ["O", 0.9409, 0.3944, 0.8839], ["O", 0.6722, 0.8375, 0.9632], ["O", 0.4945, 0.3121, 0.6888], ["O", 0.1715, 0.4952, 0.6954], ["B", 0.2868, 0.0841, 0.8765], ["La", 0.4115, 0.592, 0.6616], ["La", 0.9137, 0.5422, 0.7924], ["O", 0.8406, 0.6694, 0.9611], ["La", 0.1643, 0.2829, 0.946], ["O", 0.668, 0.4633, 0.8993], ["La", 0.8695, 0.4676, 0.9296], ["La", 0.3552, 0.8594, 0.7922], ["O", 0.4877, 0.517, 0.7089], ["O", 0.749, 0.5348, 0.7583], ["O", 0.3599, 0.1617, 0.6293], ["O", 0.9453, 0.3789, 0.8197], ["O", 0.8392, 0.174, 0.6287], ["O", 0.343, 0.7385, 0.8346]]}, "definitions": "The barrier for holes is the channel's valence edge less the insulator's, and that for electrons is the insulator's conduction edge less the channel's. By our own rule, the glass's valence edge passes over one filled level for every 20 anions, which in oxides usually puts it 0.2 to 0.7 eV under the highest, and with nitrogen can put it further. Its conduction edge passes over up to as many empty levels that are spread over fewer than ten atoms.", "run_times": ["r²SCAN and HSE06 on the channel's crystal (8 atoms): 8 s on 16 vCPUs (Intel Xeon).", "melt, quench and vibrations of the glass with PET-MAD, 6 runs (95 atoms): 831 to 1,087 s each on 4 vCPUs (Intel Xeon).", "r²SCAN relaxation of the glass in the DFT code, 6 runs (95 atoms): 222 to 723 s each on 16 vCPUs (AMD EPYC, Intel Xeon).", "levels of the glass in the DFT code, once with HSE06 and twice with dielectric-dependent PBE0, 6 runs (95 atoms): 248 to 465 s each on 16 vCPUs (AMD EPYC, Intel Xeon).", "melt and quench of the insulator on the channel with PET-MAD, 10 runs (265 atoms): 661 to 1,775 s each on 16 vCPUs (AMD EPYC, Intel Xeon).", "r²SCAN relaxation of the stack in the DFT code, 10 runs (361 atoms): 255 to 713 s each on 16 vCPUs (AMD EPYC, Intel Xeon)."]}